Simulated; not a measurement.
{"formula": "Ba3ThZr2O9", "space_group": "P-3m1", "property": "orbital make-up of the electronic states", "method": {"name": "r²SCAN, with Löwdin's projections of the states", "program": "our DFT code", "known_error": "In our tests on 61 crystals, our DFT code and VASP agreed within 0.05 eV on a centre and 1 point on a share nine times in ten, but another choice of orbitals often changes a share by 10 to 60% of itself, and typically moves a centre by 0.1 eV, or by 0.3 for an early metal's d and 0.7 for a metal's p."}, "notes": ["Our DFT code projects the states on free atoms' orbitals, made orthogonal by Löwdin's method, and our own script averages over energy, so counts and shares are approximate.", "A shell's centre is the mean energy of the middle 80% of its filled states, over all its element's atoms, and its marks are the means around their 10% and 90% points. Its count includes its share of the bonds, so a formally empty shell has one too.", "What a shell has below the lowest energy that is counted, as in the 2s bands of N, O and F, is left out, so its count can be short.", "Energies are from the valence-band top, and states are counted down to −12 eV, or −17 for Ba 5p. A shell may have gaps between its marks, so its centre is a mean and needn't be a level. Weight in a distant band can pull a mark far out, and the centre too.", "The shares of the highest filled and the lowest empty state are means over any states that are degenerate with them. Those within 0.3 eV can differ, since a flatter band nearby can outweigh that state.", "In reality the 5f states of Th are much changed by spin–orbit coupling and by correlation, which are left out, so their figures are only a rough guide.", "The rest of the states lies in shells that aren't named, such as most elements' outer s, or in no orbital, as between the atoms. Most metals' empty p shells aren't projected on, so their neighbours' counts and shares take in part of that weight.", "The empty d shell of Ba is projected on for the shares, and not for the counts.", "The d shells of Ba and Th are wide enough to take in part of the neighbours' states, so their weight in the filled states can be too high.", "The f shell of Th is empty in the free atom, so its count is mixed in from other states, and its weight in the filled states depends much on the projection.", "These states are calculated without spin–orbit coupling, which would split Ba 5p, Th 5f and Th 6d.", "The remaining notes are on the crystal's structure and ground state.", "The gap in r²SCAN is typically 20 to 30% too narrow, by our tests.", "With spin–orbit coupling a gap in r²SCAN is usually too narrow, so it needn't be nearer the real one than the gap without."], "structure": {"cell": {"a": 6.094, "c": 7.552}, "sites": [["Ba", "1a", 0, 0, 0], ["Ba", "2d", "1/3", "2/3", 0.3153], ["Th", "1b", 0, 0, 0.5], ["Zr", "2d", "1/3", "2/3", 0.8403], ["O", "3e", 0.5, 0, 0], ["O", "6i", 0.1727, 0.8273, 0.6814]], "relaxed_in": "r²SCAN", "starting_structure": "a calculated one from the Alexandria database"}, "values": {"filled_shells": {"Ba 5p": {"electrons_per_atom": 5.9, "centre_eV": -11.18, "lower_mark_eV": -11.4, "upper_mark_eV": -10.8}, "Th 6d": {"electrons_per_atom": 1.6, "centre_eV": -2.5, "lower_mark_eV": -5.3, "upper_mark_eV": -1.4}, "Th 5f": {"electrons_per_atom": 0.8, "centre_eV": -1.35, "lower_mark_eV": -2.6, "upper_mark_eV": -0.5}, "Zr 4d": {"electrons_per_atom": 1.8, "centre_eV": -2.67, "lower_mark_eV": -3.6, "upper_mark_eV": -1.6}, "O 2p": {"electrons_per_atom": 5.0, "centre_eV": -1.61, "lower_mark_eV": -3.1, "upper_mark_eV": -0.4}}, "shares_within_0.3_eV_of_the_valence_band_top_percent": {"O 2p": 92, "Ba 5d": 1, "Th 5f": 1, "the rest": 5}, "shares_within_0.3_eV_of_the_conduction_band_bottom_percent": {"Zr 4d": 62, "Ba 5d": 18, "Th 6d": 16, "O 2p": 2, "Th 5f": 1, "the rest": 1}, "shares_of_the_highest_filled_state_percent": {"O 2p": 91, "Th 5f": 1, "the rest": 8}, "shares_of_the_lowest_empty_state_percent": {"Zr 4d": 59, "Ba 5d": 21, "Th 6d": 19, "the rest": 1}}, "ground_state": {"method": "r²SCAN", "program": "our DFT code", "energy_above_hull_meV_per_atom": 48, "magnetic_order": "none"}, "notes_on_the_results": {"notes": ["The highest energy at which Ba 5p holds most of the states is −10.82 eV, and the next band begins 7.20 eV above that."]}, "run_times": {"this_property": ["Our DFT code, r²SCAN single point with density of states, 2 runs (15 atoms, 100 k-points, 968-point k-mesh for the density of states): 12 to 22 s each on 16 vCPUs.", "Of these, the runs added for the analysis of the shells (methods run: r²SCAN) used 3.2 vCPU-minutes.", "Of these, the runs added for the analysis of the band edges (methods run: r²SCAN) used 5.9 vCPU-minutes.", "A calculation may also rest on runs that weren't added for it."]}}